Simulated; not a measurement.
{"formula": "Na2HgSe2", "space_group": "I4/mmm", "property": "relaxed structure and formation energy", "method": {"name": "r²SCAN+rVV10", "program": "dft"}, "notes": ["A learned potential took the relaxation's first steps, and DFT finished it. No distortion of lower symmetry was looked for, except any that an order of spins or orbitals brings, so the crystal may be unstable against one.", "The values with spin–orbit coupling rest on a further run, with no atom moved. All the others leave it out.", "The hull is built from a list of measured and predicted phases of these elements, in the same method. Most of those were relaxed by a learned potential and then loosely by DFT, which in a few left the potential's cell as it was.", "The formation energy is relative to bcc Na, solid Hg and trigonal Se.", "The gap in r²SCAN+rVV10 is typically 20 to 30% too narrow, by our tests.", "With spin–orbit coupling a gap in r²SCAN+rVV10 is usually too narrow, so it needn't be nearer the real one than the gap without."], "structure": {"cell": {"a": 4.204, "c": 16.246}, "sites": [["Na", "4e", 0, 0, 0.3345], ["Hg", "2a", 0, 0, 0], ["Se", "4e", 0, 0, 0.1494]], "relaxed_in": "r²SCAN+rVV10", "before_relaxation": {"source": "a calculated one, made by putting other elements into a structure from the Materials Project or the Crystallography Open Database and relaxing it with the learned potential PET-OMat", "space_group": "I4/mmm", "cell": {"a": 4.284, "c": 16.718}, "sites": [["Na", "4e", 0, 0, 0.3359], ["Hg", "2a", 0, 0, 0], ["Se", "4e", 0, 0, 0.1475]]}}, "values": {"formation_energy_eV_per_atom": -0.846, "energy_above_hull_meV_per_atom": 38, "cohesive_energy_eV_per_atom": 2.53, "band_gap_eV": 1.41, "gap_is_direct": false, "least_direct_gap_eV": 1.77, "density_g_per_cm3": 4.68, "volume_Å3_per_atom": 28.72, "magnetic_order": "none", "formation_energy_with_spin_orbit_eV_per_atom": -0.853, "band_gap_with_spin_orbit_eV": 1.29, "least_direct_gap_with_spin_orbit_eV": 1.66, "dimensions_of_bonding": 3, "is_polar": false, "nearest_neighbours_Å": {"Hg–Se": 2.43, "Na–Se": 2.98}, "neighbours": {"Na": "5 Se (4 at 2.98 and 1 at 3.01 Å) [NaSe₅ square pyramid]", "Hg": "2 Se at 2.43 Å (180° apart)", "Se": "1 Hg at 2.43 Å and 5 Na (4 at 2.98 and 1 at 3.01 Å)"}, "lowest_mixture_of_other_formulas": [{"formula": "Na2Hg3Se4", "space_group": "Pbca", "share_of_atoms": 0.6, "formation_energy_eV_per_atom": -0.62, "structure_is_by_analogy": true}, {"formula": "Na2Se", "space_group": "Fm-3m", "share_of_atoms": 0.4, "formation_energy_eV_per_atom": -1.253, "structure_is_from": "the Materials Project"}], "energy_above_that_mixture_meV_per_atom": 27}, "notes_on_the_results": {"notes": ["Through its 5 Se, Na shares edges with 8 Na, and corners with 4 Na (Na–Se–Na 170°). That count leaves out Hg.", "The crystal lies 38 meV per atom above another structure of this formula, one built by analogy with a form of Na₂HgS₂, in space group Pbca. That structure has a formation energy of −0.884 eV per atom and 27.4 Å³ per atom, and is listed with 40 atoms in its primitive cell. On its own mesh of k-points, that structure's gap is 2.2 eV in r²SCAN+rVV10.", "No moments survive from a start with parallel spins.", "The band gap is indirect, from a point near k = (0.3, 0, 1) to Γ. The least direct gap lies at Γ. Here k is in the reciprocal axes of the conventional cell."], "on_the_method": {"known_error": "On compounds with a large volume per atom in our tests, it missed measured formation enthalpies by 0.06 eV per atom and volumes by 1.7% on average. Its competing phases and elements may have used any of our builds. Put on one zero, their energies agreed within 0.13 meV per atom in nine of ten, but about one magnetic run in fifty ended in another state."}}, "run_times": {"relaxation_and_ground_state": ["The learned potential PET-MAD, first guess at the structure, which DFT may not use (5 atoms): 21 s on 4 vCPUs (AMD EPYC).", "r²SCAN+rVV10 single point, 3 runs (5 atoms): from 6 s (64 k-points, spin-polarised) to 8 s (75 k-points) on 4 vCPUs, summing to 22 s.", "r²SCAN+rVV10 relaxation (5 atoms, 64 k-points, 6 steps): 11 s on 4 vCPUs (AMD EPYC).", "r²SCAN+rVV10 single point with band energies, 3 runs (5 atoms, 64 k-points): from 5 s (bands at 7 k-points) to 11 s (bands at 55 k-points) on 4 vCPUs, summing to 22 s.", "r²SCAN+rVV10+SOC single point with band energies (5 atoms, 75 k-points, bands at 10 k-points): 16 s on 4 vCPUs (Intel Xeon).", "r²SCAN+rVV10+SOC single point with band energies (5 atoms, 75 k-points, with a search for the band edges over many further k-points): 6 s on 16 vCPUs (Intel Xeon).", "Together these used 7.7 vCPU-minutes."]}}